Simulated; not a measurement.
{"material": "V(110) on S-ended Ti₂SC(0001) (211 MAX structure)", "family": "metal films on conducting carbides and nitrides", "design": {"metal": "V(110)", "substrate": "Ti2SC(0001):S"}, "interface": "V(110) on S-ended Ti₂SC(0001) (211 MAX structure)", "metal_structure": "bcc", "model": "A clean film on a clean face, at 0 K. It is strained to a common cell with at least six of its atoms to a layer, and never to a smaller one or a multiple of that, even where the two lattices match, so it usually meets the face at many different sites. The work of adhesion is the work to part them, or twice the metal's surface energy if that is less. The contact angle follows from it by the Young–Dupré equation.", "method": "r²SCAN+rVV10 with PAW at 450 eV, in the DFT code. The learned potential PET-MAD searched for the face's reconstruction and the film's placing, and DFT relaxed the lowest that it found, with the ceramic's lower half held and the film's outer layers rigid. There is no dipole correction. Each material's crystal and surface energy, and an insulator's band edges, were calculated once beforehand, and aren't among this design's timed runs.", "check_against_measurements": {"summary": "The work of adhesion was compared with published wetting, mostly read at second hand (Samsonov 1980, Xiao 1996, Nicholas 1998, Frage 2002, and others). Nearly all is of liquid drops, whose works were divided by 0.78, the median ratio of the liquids' measured tensions to the calculated surface energies. Only six pairs on these crystals were scored, too few for a verdict. Changes between Ag, Cu, Co and Ni on TiN were 0.89 J/m² off, against 1.68 for predicting none. The one change of substrate was 2.7 J/m² off, against a single doubtful angle for Co on ZrN, so the least change is supported only for a change of metal. On TiN and TiC, Ag, Cu, Co and Sn came out 0.5 to 1.2 J/m² too high. Pairs that reacted in the laboratory or were disputed were left out, though some are allowed here, such as Co on TiC. The angle was not scored, and the height is unchecked. Those six are all on the rock salt structure. Two that were found later, Cu on Mo₂C and Ag on Ti₂SnC, were missed by 0.1 and 0.2 J/m². The second was calculated to wet fully, so its value is just twice silver's surface energy. The other structures are unchecked, as are films of Sb, Bi and compounds.", "properties": {"work of adhesion": {"bar": "missed, with an error in a change of 1.30 J/m² where at most 0.45 was allowed, on 4 independent changes where 8 were needed", "least_change_taken_as_resolved": "1.5 J/m²"}}}, "warnings": ["This face's ending names its highest atoms, or an ionic crystal's highest cation, which needn't make up its whole outer plane."], "work_of_adhesion_J_per_m2": 3.77, "work_to_part_J_per_m2": 3.77, "work_to_part_before_sides_relax_J_per_m2": 4.66, "work_to_part_by_PET_MAD_J_per_m2": 3.31, "given_back_as_sides_relax_J_per_m2": {"film": 0.28, "ceramic": 0.61}, "contact_angle_degrees": 73, "metal_surface_energy_J_per_m2": 2.92, "ceramic_surface_energy_mean_of_both_faces_J_per_m2": 2.76, "first_layer_above_highest_ceramic_atom_angstrom": 1.75, "first_layer_to_nearest_ceramic_atom": {"V–S": {"least_angstrom": 2.26, "mean_angstrom": 2.32, "film_atoms": 11, "film_atoms_near_the_least": 11, "near_means_within_angstrom": 0.35}, "V–Ti": {"least_angstrom": 3.43, "mean_angstrom": 3.74, "film_atoms": 11, "film_atoms_near_the_least": 7, "near_means_within_angstrom": 0.35}, "V–C": {"least_angstrom": 4.62, "mean_angstrom": 4.83, "film_atoms": 11, "film_atoms_near_the_least": 9, "near_means_within_angstrom": 0.35}}, "in_the_top_angstrom_of_a_cell_of_the_bare_face": "1 S", "area_angstrom2": 70.7, "film_principal_strains": [0.0465, -0.0186], "angle_as_laid_between_film_shortest_in_plane_bond_and_face_shortest_repeat_degrees": 10.9, "k_mesh": [4, 3, 1], "crystals": ["Ti₂SC is indexed in P63/mmc, with a = 3.195 Å, c = 11.201 Å, as DFT relaxed it. It started from the Crystallography Open Database's entry 9008971, which PET-MAD relaxed first."], "structure_relaxed_by_PET_MAD": {"cell_angstrom": [[-3.195, -5.535, 0.0], [9.586, -5.535, 0.0], [0.0, 0.0, 28.744]], "elements": ["S", "S", "S", "S", "S", "S", "S", "S", "Ti", "Ti", "Ti", "Ti", "Ti", "Ti", "Ti", "Ti", "C", "C", "C", "C", "C", "C", "C", "C", "Ti", "Ti", "Ti", "Ti", "Ti", "Ti", "Ti", "Ti", "S", "S", "S", "S", "S", "S", "S", "S", "Ti", "Ti", "Ti", "Ti", "Ti", "Ti", "Ti", "Ti", "C", "C", "C", "C", "C", "C", "C", "C", "Ti", "Ti", "Ti", "Ti", "Ti", "Ti", "Ti", "Ti", "V", "V", "V", "V", "V", "V", "V", "V", "V", "V", "V", "V", "V", "V", "V", "V", "V", "V", "V", "V", "V", "V", "V", "V", "V", "V", "V", "V", "V", "V", "V", "V", "V", "V", "V", "V", "V", "V", "V", "V", "V", "V", "V", "V"], "positions_angstrom": [[7.962, -6.531, 15.115], [6.384, -9.266, 14.841], [0.069, -3.678, 15.009], [3.203, -3.519, 15.041], [1.464, -0.784, 15.149], [1.629, -6.383, 14.92], [4.812, -6.632, 15.076], [6.335, -3.784, 15.065], [6.367, -7.402, 13.317], [7.964, -4.633, 13.301], [-1.567, -4.599, 13.299], [1.633, -4.59, 13.33], [-0.0, -1.844, 13.322], [3.213, -1.784, 13.323], [3.187, -7.385, 13.336], [4.782, -4.628, 13.355], [9.585, -5.537, 12.188], [7.996, -8.299, 12.183], [1.602, -2.737, 12.196], [4.783, -2.769, 12.205], [0.025, -5.512, 12.172], [3.208, -5.535, 12.192], [6.366, -5.548, 12.193], [4.785, -8.325, 12.18], [7.982, -6.462, 11.064], [6.392, -9.229, 11.057], [0.013, -3.678, 11.06], [3.199, -3.678, 11.074], [1.604, -0.912, 11.064], [1.608, -6.449, 11.063], [4.784, -6.463, 11.068], [6.376, -3.694, 11.07], [6.391, -7.38, 9.363], [7.989, -4.612, 9.363], [-1.598, -4.612, 9.363], [1.598, -4.612, 9.363], [0.0, -1.845, 9.363], [3.196, -1.845, 9.363], [3.196, -7.38, 9.363], [4.793, -4.612, 9.363], [7.989, -6.457, 7.686], [6.391, -9.224, 7.686], [0.0, -3.69, 7.686], [3.196, -3.69, 7.686], [-1.598, -6.457, 7.686], [1.598, -6.457, 7.686], [4.793, -6.457, 7.686], [3.196, -9.224, 7.686], [6.391, -11.069, 6.503], [7.989, -8.302, 6.503], [1.598, -2.767, 6.503], [1.598, -8.302, 6.503], [0.0, -5.534, 6.503], [3.195, -5.534, 6.503], [6.391, -5.534, 6.503], [4.793, -8.302, 6.503], [6.39, -7.379, 5.5], [4.793, -10.146, 5.5], [-1.598, -4.612, 5.5], [1.597, -4.612, 5.5], [-0.0, -1.844, 5.5], [-0.0, -7.379, 5.5], [3.195, -7.379, 5.5], [4.793, -4.612, 5.5], [2.423, -1.804, 16.931], [1.824, -4.259, 16.773], [4.668, -3.608, 16.895], [1.714, -6.687, 17.174], [4.253, -5.946, 17.165], [6.946, -5.369, 16.896], [4.071, -8.413, 17.009], [6.59, -7.903, 16.733], [9.312, -7.608, 16.747], [6.342, -10.58, 16.791], [-0.786, -4.671, 16.945], [1.087, -0.594, 18.969], [0.775, -3.106, 18.949], [3.404, -2.614, 19.04], [0.471, -5.62, 19.028], [3.102, -5.064, 19.081], [5.811, -4.544, 19.034], [2.896, -7.601, 19.102], [5.548, -7.03, 19.002], [8.121, -6.553, 18.931], [5.251, -9.576, 18.968], [7.799, -9.089, 18.918], [2.286, -1.558, 21.14], [1.995, -4.074, 21.14], [4.609, -3.571, 21.14], [1.704, -6.59, 21.14], [4.319, -6.087, 21.14], [6.933, -5.584, 21.14], [4.028, -8.602, 21.14], [6.643, -8.099, 21.14], [9.257, -7.596, 21.14], [6.352, -10.615, 21.14], [-0.62, -4.577, 21.14], [1.123, -0.552, 23.244], [0.833, -3.068, 23.244], [3.447, -2.565, 23.244], [0.542, -5.584, 23.244], [3.157, -5.08, 23.244], [5.771, -4.577, 23.244], [2.866, -7.596, 23.244], [5.481, -7.093, 23.244], [8.095, -6.59, 23.244], [5.19, -9.609, 23.244], [7.805, -9.106, 23.244]]}, "structure_relaxed_by_DFT": {"cell_angstrom": [[-3.195, -5.535, 0.0], [9.586, -5.535, 0.0], [0.0, 0.0, 28.744]], "elements": ["S", "S", "S", "S", "S", "S", "S", "S", "Ti", "Ti", "Ti", "Ti", "Ti", "Ti", "Ti", "Ti", "C", "C", "C", "C", "C", "C", "C", "C", "Ti", "Ti", "Ti", "Ti", "Ti", "Ti", "Ti", "Ti", "S", "S", "S", "S", "S", "S", "S", "S", "Ti", "Ti", "Ti", "Ti", "Ti", "Ti", "Ti", "Ti", "C", "C", "C", "C", "C", "C", "C", "C", "Ti", "Ti", "Ti", "Ti", "Ti", "Ti", "Ti", "Ti", "V", "V", "V", "V", "V", "V", "V", "V", "V", "V", "V", "V", "V", "V", "V", "V", "V", "V", "V", "V", "V", "V", "V", "V", "V", "V", "V", "V", "V", "V", "V", "V", "V", "V", "V", "V", "V", "V", "V", "V", "V", "V", "V", "V"], "positions_angstrom": [[7.967, -6.553, 15.107], [6.398, -9.255, 14.818], [0.062, -3.681, 14.978], [3.182, -3.532, 15.001], [1.476, -0.802, 15.117], [1.626, -6.388, 14.88], [4.803, -6.627, 15.033], [6.331, -3.776, 15.034], [6.366, -7.403, 13.279], [7.975, -4.64, 13.278], [-1.583, -4.602, 13.262], [1.625, -4.592, 13.286], [-0.003, -1.845, 13.281], [3.201, -1.789, 13.282], [3.189, -7.379, 13.288], [4.775, -4.622, 13.313], [9.583, -5.535, 12.175], [7.997, -8.302, 12.165], [1.601, -2.74, 12.18], [4.785, -2.769, 12.193], [0.019, -5.513, 12.156], [3.203, -5.537, 12.173], [6.368, -5.542, 12.186], [4.782, -8.325, 12.17], [7.979, -6.46, 11.065], [6.393, -9.231, 11.052], [0.011, -3.683, 11.057], [3.194, -3.68, 11.066], [1.598, -0.91, 11.061], [1.607, -6.455, 11.059], [4.787, -6.464, 11.067], [6.378, -3.695, 11.069], [6.391, -7.38, 9.363], [7.989, -4.612, 9.363], [-1.598, -4.612, 9.363], [1.598, -4.612, 9.363], [0.0, -1.845, 9.363], [3.196, -1.845, 9.363], [3.196, -7.38, 9.363], [4.793, -4.612, 9.363], [7.989, -6.457, 7.686], [6.391, -9.224, 7.686], [0.0, -3.69, 7.686], [3.196, -3.69, 7.686], [-1.598, -6.457, 7.686], [1.598, -6.457, 7.686], [4.793, -6.457, 7.686], [3.196, -9.224, 7.686], [6.391, -11.069, 6.503], [7.989, -8.302, 6.503], [1.598, -2.767, 6.503], [1.598, -8.302, 6.503], [0.0, -5.534, 6.503], [3.195, -5.534, 6.503], [6.391, -5.534, 6.503], [4.793, -8.302, 6.503], [6.39, -7.379, 5.5], [4.793, -10.146, 5.5], [-1.598, -4.612, 5.5], [1.597, -4.612, 5.5], [-0.0, -1.844, 5.5], [-0.0, -7.379, 5.5], [3.195, -7.379, 5.5], [4.793, -4.612, 5.5], [2.442, -1.834, 16.878], [1.79, -4.256, 16.707], [4.679, -3.609, 16.792], [1.697, -6.7, 17.138], [4.324, -5.908, 17.138], [6.98, -5.338, 16.836], [4.127, -8.408, 16.942], [6.65, -7.924, 16.732], [9.339, -7.604, 16.698], [6.291, -10.54, 16.759], [-0.835, -4.668, 16.885], [1.085, -0.608, 18.897], [0.788, -3.108, 18.859], [3.409, -2.621, 18.961], [0.452, -5.632, 18.932], [3.09, -5.072, 18.993], [5.833, -4.537, 18.943], [2.922, -7.608, 18.999], [5.588, -7.021, 18.933], [8.147, -6.559, 18.874], [5.253, -9.572, 18.889], [7.811, -9.087, 18.857], [2.295, -1.568, 20.983], [2.005, -4.084, 20.983], [4.619, -3.581, 20.983], [1.714, -6.6, 20.983], [4.328, -6.097, 20.983], [6.943, -5.594, 20.983], [4.038, -8.612, 20.983], [6.652, -8.109, 20.983], [9.267, -7.606, 20.983], [6.362, -10.625, 20.983], [-0.61, -4.587, 20.983], [1.133, -0.562, 23.087], [0.842, -3.078, 23.087], [3.457, -2.575, 23.087], [0.552, -5.594, 23.087], [3.166, -5.09, 23.087], [5.781, -4.587, 23.087], [2.876, -7.606, 23.087], [5.49, -7.103, 23.087], [8.105, -6.6, 23.087], [5.2, -9.619, 23.087], [7.814, -9.116, 23.087]]}, "notes_on_the_results": {"warnings": ["The ceramic's top, from which the height is taken, is at its highest S, and 0.20 Å above the bare face's. Of the atoms in its outer 1 Å, 4 of 8 S have risen by 0.12 to 0.20 Å. The rest have kept their heights within 0.1 Å."]}, "run_times": ["search of a film's placings with PET-MAD (108 atoms): 64 s on 16 vCPUs (AMD EPYC).", "r²SCAN+rVV10 relaxation of a slab, 5 runs (44 to 108 atoms): 33 to 597 s each on 16 vCPUs (AMD EPYC)."]}